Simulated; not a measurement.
{"material": "amorphous B₀.₅Be₀.₅O₀.₉₁N₀.₂₃ on 4H-SiC", "family": "amorphous insulators on GaN and silicon carbide", "design": {"channel": "4H-SiC", "host": "B", "guest": "Be", "share": 0.5, "nitrogen": 0.2}, "what": "one periodic stack of amorphous B₀.₅Be₀.₅O₀.₉₁N₀.₂₃ and 4H-SiC(0001), with two interfaces", "formula": "Be32B32C120H24N16O68Si120", "method": "Quenched from the melt with the learned potential PET-MAD, and partly relaxed in r²SCAN with the channel's inner planes held. The barriers use this stack's line-up, HSE06 edges for the channel, and dielectric-dependent PBE0 edges for the vibrating glass. The channel is two mirrored halves, whose backs are capped with hydrogen and face each other across a gap.", "check_against_measurements": {"summary": "Barriers for holes were compared with 18 photoemission values from three groups, mostly of simple oxides on GaN. A change of insulator within one group's values was 0.63 eV off, against 1.03 eV for predicting no change, but among the metal oxides alone it was hardly better than predicting no change. Barriers for electrons failed the same check (1.6 eV off, no better than no change), and oxynitrides, the interface's own dipole and the other properties are unchecked.", "properties": {"barrier for holes": {"bar": "missed, with an error in a change of 0.63 eV, where 0.5 was allowed and predicting no change gives 1.03", "least_change_taken_as_resolved": "0.65 eV"}}, "failed": {"barrier for electrons": "an error in a change of 1.63 eV, against a bar of 0.50 and 1.60 for predicting no change"}}, "known_limit": "Against 12 measured cases on GaN and SiC, ten of this method's conduction edges were within about 0.8 eV, as often high as low. MgO's was about 3 eV too low, and that of an oxide of Al and Ti 1.5 eV too high. So a change in the barrier for electrons between insulators was no better than predicting none.", "caveats": ["By our own rule, a cell is partly crystallised if its cations' strongest Bragg peak is over half a perfect crystal's. Glassy ones have 0.15 to 0.4 of it, and some lie between.", "The hybrid's gaps of these glasses can miss those of real films by about 2 eV either way. Silica's is 9.9 eV against a measured 8.9 (Afanas'ev and Stesmans, 2000), and MgO's barriers on GaN are 2.3 eV for holes and 0.1 for electrons, against a measured 1.2 and 2.8 (Supardan and colleagues, 2019)."], "quench_ps": 13.8, "partly_crystallised": false, "strongest_bragg_peak_of_the_cations": 0.195, "barriers_ev": {"electrons": 2.116, "holes": 2.378}, "r2scan_gap_at_one_k_point_ev": 2.896, "largest_force_left_ev_angstrom": 0.078, "structure_from_learned_potential": {"lattice_angstrom": [[9.228, 5.328, 0.0], [-9.228, 5.328, 0.0], [0.0, 0.0, 45.394]], "sites_fractional": [["Si", 0.9999, 0.5008, 0.6041], ["Si", 0.1607, 0.8291, 0.6029], ["Si", 0.0039, 0.0007, 0.6011], ["Si", 0.1569, 0.3302, 0.605], ["Si", 0.3371, 0.6782, 0.6039], ["Si", 0.3307, 0.1675, 0.6046], ["Si", 0.4968, 0.5009, 0.6062], ["Si", 0.6739, 0.8381, 0.6022], ["Si", 0.5014, 0.0006, 0.6012], ["Si", 0.6626, 0.325, 0.6046], ["Si", 0.8332, 0.6739, 0.6059], ["Si", 0.8357, 0.1624, 0.6021], ["C", 0.167, 0.6673, 0.5894], ["C", 0.3304, 0.9992, 0.5903], ["C", 0.1677, 0.1713, 0.5894], ["C", 0.3292, 0.5014, 0.593], ["C", 0.5046, 0.8357, 0.5888], ["C", 0.4993, 0.3345, 0.5917], ["C", 0.6635, 0.6647, 0.5908], ["C", 0.8374, 0.0003, 0.5876], ["C", 0.669, 0.1659, 0.5889], ["C", 0.8296, 0.5002, 0.5925], ["C", 0.9986, 0.8321, 0.5884], ["C", 0.9971, 0.3339, 0.5896], ["Si", 0.1668, 0.6669, 0.5481], ["Si", 0.3321, 0.9998, 0.5484], ["Si", 0.167, 0.1679, 0.5481], ["Si", 0.3324, 0.5001, 0.5494], ["Si", 0.5008, 0.8335, 0.5477], ["Si", 0.5001, 0.334, 0.5491], ["Si", 0.666, 0.6657, 0.5488], ["Si", 0.8339, 0.9999, 0.5471], ["Si", 0.6675, 0.1669, 0.5478], ["Si", 0.8322, 0.5001, 0.5494], ["Si", 0.9994, 0.8325, 0.5477], ["Si", 0.9996, 0.3335, 0.5482], ["C", 0.1667, 0.5, 0.5345], ["C", 0.3333, 0.8333, 0.5345], ["C", 0.1667, 1.0, 0.5345], ["C", 0.3333, 0.3333, 0.5345], ["C", 0.5, 0.6667, 0.5345], ["C", 0.5, 0.1667, 0.5345], ["C", 0.6667, 0.5, 0.5345], ["C", 0.8333, 0.8333, 0.5345], ["C", 0.6667, 1.0, 0.5345], ["C", 0.8333, 0.3333, 0.5345], ["C", 0.0, 0.6667, 0.5345], ["C", 0.0, 0.1667, 0.5345], ["Si", 0.1667, 0.5, 0.4928], ["Si", 0.3333, 0.8333, 0.4928], ["Si", 0.1667, 1.0, 0.4928], ["Si", 0.3333, 0.3333, 0.4928], ["Si", 0.5, 0.6667, 0.4928], ["Si", 0.5, 0.1667, 0.4928], ["Si", 0.6667, 0.5, 0.4928], ["Si", 0.8333, 0.8333, 0.4928], ["Si", 0.6667, 1.0, 0.4928], ["Si", 0.8333, 0.3333, 0.4928], ["Si", 0.0, 0.6667, 0.4928], ["Si", 0.0, 0.1667, 0.4928], ["C", 0.1667, 0.6667, 0.4789], ["C", 0.3333, 0.0, 0.4789], ["C", 0.1667, 0.1667, 0.4789], ["C", 0.3333, 0.5, 0.4789], ["C", 0.5, 0.8333, 0.4789], ["C", 0.5, 0.3333, 0.4789], ["C", 0.6667, 0.6667, 0.4789], ["C", 0.8333, 0.0, 0.4789], ["C", 0.6667, 0.1667, 0.4789], ["C", 0.8333, 0.5, 0.4789], ["C", 0.0, 0.8333, 0.4789], ["C", 0.0, 0.3333, 0.4789], ["Si", 0.1667, 0.6667, 0.4373], ["Si", 0.3333, 0.0, 0.4373], ["Si", 0.1667, 0.1667, 0.4373], ["Si", 0.3333, 0.5, 0.4373], ["Si", 0.5, 0.8333, 0.4373], ["Si", 0.5, 0.3333, 0.4373], ["Si", 0.6667, 0.6667, 0.4373], ["Si", 0.8333, 0.0, 0.4373], ["Si", 0.6667, 0.1667, 0.4373], ["Si", 0.8333, 0.5, 0.4373], ["Si", 0.0, 0.8333, 0.4373], ["Si", 0.0, 0.3333, 0.4373], ["C", 1.0, 0.5, 0.4236], ["C", 0.1667, 0.8333, 0.4236], ["C", 0.0, 0.0, 0.4236], ["C", 0.1667, 0.3333, 0.4236], ["C", 0.3333, 0.6667, 0.4236], ["C", 0.3333, 0.1667, 0.4236], ["C", 0.5, 0.5, 0.4236], ["C", 0.6667, 0.8333, 0.4236], ["C", 0.5, 1.0, 0.4236], ["C", 0.6667, 0.3333, 0.4236], ["C", 0.8333, 0.6667, 0.4236], ["C", 0.8333, 0.1667, 0.4236], ["Si", 1.0, 0.5, 0.3818], ["Si", 0.1667, 0.8333, 0.3818], ["Si", 0.0, 0.0, 0.3818], ["Si", 0.1667, 0.3333, 0.3818], ["Si", 0.3333, 0.6667, 0.3818], ["Si", 0.3333, 0.1667, 0.3818], ["Si", 0.5, 0.5, 0.3818], ["Si", 0.6667, 0.8333, 0.3818], ["Si", 0.5, 1.0, 0.3818], ["Si", 0.6667, 0.3333, 0.3818], ["Si", 0.8333, 0.6667, 0.3818], ["Si", 0.8333, 0.1667, 0.3818], ["C", 0.1667, 0.6667, 0.3679], ["C", 0.3333, 0.0, 0.3679], ["C", 0.1667, 0.1667, 0.3679], ["C", 0.3333, 0.5, 0.3679], ["C", 0.5, 0.8333, 0.3679], ["C", 0.5, 0.3333, 0.3679], ["C", 0.6667, 0.6667, 0.3679], ["C", 0.8333, 0.0, 0.3679], ["C", 0.6667, 0.1667, 0.3679], ["C", 0.8333, 0.5, 0.3679], ["C", 0.0, 0.8333, 0.3679], ["C", 0.0, 0.3333, 0.3679], ["H", 0.1667, 0.6667, 0.3444], ["H", 0.3333, 0.0, 0.3444], ["H", 0.1667, 0.1667, 0.3444], ["H", 0.3333, 0.5, 0.3444], ["H", 0.5, 0.8333, 0.3444], ["H", 0.5, 0.3333, 0.3444], ["H", 0.6667, 0.6667, 0.3444], ["H", 0.8333, 0.0, 0.3444], ["H", 0.6667, 0.1667, 0.3444], ["H", 0.8333, 0.5, 0.3444], ["H", 0.0, 0.8333, 0.3444], ["H", 0.0, 0.3333, 0.3444], ["Si", 0.9914, 0.4902, 0.0011], ["Si", 0.1636, 0.831, 0.997], ["Si", 0.9963, 0.0067, 0.0016], ["Si", 0.1695, 0.3348, 0.0001], ["Si", 0.3421, 0.6772, 0.9977], ["Si", 0.3193, 0.1582, 0.0013], ["Si", 0.507, 0.5033, 0.0001], ["Si", 0.6749, 0.8443, 0.0003], ["Si", 0.5046, 0.0024, 0.001], ["Si", 0.6477, 0.3248, 0.997], ["Si", 0.8306, 0.6712, 0.0022], ["Si", 0.8348, 0.1687, 0.0025], ["C", 0.1642, 0.6639, 0.0111], ["C", 0.3318, 0.9962, 0.013], ["C", 0.1626, 0.1675, 0.0159], ["C", 0.3377, 0.5066, 0.0117], ["C", 0.5038, 0.8368, 0.0143], ["C", 0.49, 0.3289, 0.014], ["C", 0.6665, 0.6723, 0.0149], ["C", 0.8339, 0.0041, 0.0164], ["C", 0.6668, 0.1717, 0.0138], ["C", 0.8245, 0.4968, 0.012], ["C", 0.0016, 0.8373, 0.0129], ["C", 0.002, 0.3342, 0.0153], ["Si", 0.1667, 0.6664, 0.0544], ["Si", 0.3328, 0.9989, 0.0551], ["Si", 0.1659, 0.167, 0.0564], ["Si", 0.3344, 0.5017, 0.0545], ["Si", 0.5007, 0.8335, 0.0555], ["Si", 0.4983, 0.3324, 0.0554], ["Si", 0.6662, 0.6678, 0.0559], ["Si", 0.8333, 0.0005, 0.0567], ["Si", 0.6664, 0.1681, 0.0554], ["Si", 0.8308, 0.4984, 0.0549], ["Si", 0.0011, 0.8345, 0.0552], ["Si", 0.0008, 0.3334, 0.0562], ["C", 0.1667, 0.5, 0.0692], ["C", 0.3333, 0.8333, 0.0692], ["C", 0.1667, 1.0, 0.0692], ["C", 0.3333, 0.3333, 0.0692], ["C", 0.5, 0.6667, 0.0692], ["C", 0.5, 0.1667, 0.0692], ["C", 0.6667, 0.5, 0.0692], ["C", 0.8333, 0.8333, 0.0692], ["C", 0.6667, 1.0, 0.0692], ["C", 0.8333, 0.3333, 0.0692], ["C", 0.0, 0.6667, 0.0692], ["C", 0.0, 0.1667, 0.0692], ["Si", 0.1667, 0.5, 0.1109], ["Si", 0.3333, 0.8333, 0.1109], ["Si", 0.1667, 1.0, 0.1109], ["Si", 0.3333, 0.3333, 0.1109], ["Si", 0.5, 0.6667, 0.1109], ["Si", 0.5, 0.1667, 0.1109], ["Si", 0.6667, 0.5, 0.1109], ["Si", 0.8333, 0.8333, 0.1109], ["Si", 0.6667, 1.0, 0.1109], ["Si", 0.8333, 0.3333, 0.1109], ["Si", 0.0, 0.6667, 0.1109], ["Si", 0.0, 0.1667, 0.1109], ["C", 0.1667, 0.6667, 0.1248], ["C", 0.3333, 0.0, 0.1248], ["C", 0.1667, 0.1667, 0.1248], ["C", 0.3333, 0.5, 0.1248], ["C", 0.5, 0.8333, 0.1248], ["C", 0.5, 0.3333, 0.1248], ["C", 0.6667, 0.6667, 0.1248], ["C", 0.8333, 0.0, 0.1248], ["C", 0.6667, 0.1667, 0.1248], ["C", 0.8333, 0.5, 0.1248], ["C", 0.0, 0.8333, 0.1248], ["C", 0.0, 0.3333, 0.1248], ["Si", 0.1667, 0.6667, 0.1664], ["Si", 0.3333, 0.0, 0.1664], ["Si", 0.1667, 0.1667, 0.1664], ["Si", 0.3333, 0.5, 0.1664], ["Si", 0.5, 0.8333, 0.1664], ["Si", 0.5, 0.3333, 0.1664], ["Si", 0.6667, 0.6667, 0.1664], ["Si", 0.8333, 0.0, 0.1664], ["Si", 0.6667, 0.1667, 0.1664], ["Si", 0.8333, 0.5, 0.1664], ["Si", 0.0, 0.8333, 0.1664], ["Si", 0.0, 0.3333, 0.1664], ["C", 1.0, 0.5, 0.1801], ["C", 0.1667, 0.8333, 0.1801], ["C", 0.0, 0.0, 0.1801], ["C", 0.1667, 0.3333, 0.1801], ["C", 0.3333, 0.6667, 0.1801], ["C", 0.3333, 0.1667, 0.1801], ["C", 0.5, 0.5, 0.1801], ["C", 0.6667, 0.8333, 0.1801], ["C", 0.5, 1.0, 0.1801], ["C", 0.6667, 0.3333, 0.1801], ["C", 0.8333, 0.6667, 0.1801], ["C", 0.8333, 0.1667, 0.1801], ["Si", 1.0, 0.5, 0.2219], ["Si", 0.1667, 0.8333, 0.2219], ["Si", 0.0, 0.0, 0.2219], ["Si", 0.1667, 0.3333, 0.2219], ["Si", 0.3333, 0.6667, 0.2219], ["Si", 0.3333, 0.1667, 0.2219], ["Si", 0.5, 0.5, 0.2219], ["Si", 0.6667, 0.8333, 0.2219], ["Si", 0.5, 1.0, 0.2219], ["Si", 0.6667, 0.3333, 0.2219], ["Si", 0.8333, 0.6667, 0.2219], ["Si", 0.8333, 0.1667, 0.2219], ["C", 0.1667, 0.6667, 0.2358], ["C", 0.3333, 0.0, 0.2358], ["C", 0.1667, 0.1667, 0.2358], ["C", 0.3333, 0.5, 0.2358], ["C", 0.5, 0.8333, 0.2358], ["C", 0.5, 0.3333, 0.2358], ["C", 0.6667, 0.6667, 0.2358], ["C", 0.8333, 0.0, 0.2358], ["C", 0.6667, 0.1667, 0.2358], ["C", 0.8333, 0.5, 0.2358], ["C", 0.0, 0.8333, 0.2358], ["C", 0.0, 0.3333, 0.2358], ["H", 0.1667, 0.6667, 0.2593], ["H", 0.3333, 0.0, 0.2593], ["H", 0.1667, 0.1667, 0.2593], ["H", 0.3333, 0.5, 0.2593], ["H", 0.5, 0.8333, 0.2593], ["H", 0.5, 0.3333, 0.2593], ["H", 0.6667, 0.6667, 0.2593], ["H", 0.8333, 0.0, 0.2593], ["H", 0.6667, 0.1667, 0.2593], ["H", 0.8333, 0.5, 0.2593], ["H", 0.0, 0.8333, 0.2593], ["H", 0.0, 0.3333, 0.2593], ["O", 0.3004, 0.1801, 0.7859], ["N", 0.7381, 0.1454, 0.887], ["N", 0.5396, 0.9494, 0.7374], ["N", 0.5058, 0.0014, 0.6392], ["B", 0.3977, 0.2859, 0.7232], ["B", 0.7771, 0.9968, 0.6536], ["N", 0.7017, 0.8824, 0.963], ["O", 0.3145, 0.751, 0.7747], ["O", 0.7855, 0.9957, 0.6839], ["O", 0.5005, 0.6654, 0.7369], ["Be", 0.2616, 0.9957, 0.9464], ["Be", 0.3667, 0.9572, 0.8952], ["O", 0.8268, 0.4022, 0.8779], ["B", 0.7344, 0.7456, 0.6537], ["O", 0.0955, 0.8072, 0.8631], ["O", 0.4052, 0.5165, 0.6917], ["B", 0.7267, 0.031, 0.9056], ["O", 0.5426, 0.3384, 0.7126], ["N", 0.2827, 0.6264, 0.7201], ["B", 0.8966, 0.3017, 0.9512], ["Be", 0.0993, 0.0742, 0.8432], ["O", 0.4481, 0.7754, 0.8194], ["O", 0.821, 0.6895, 0.966], ["O", 0.1435, 0.5896, 0.9259], ["O", 0.4227, 0.3224, 0.9254], ["N", 0.8454, 0.0184, 0.9186], ["B", 0.5173, 0.3675, 0.9484], ["O", 0.8279, 0.6812, 0.8736], ["B", 0.645, 0.197, 0.7994], ["B", 0.782, 0.3836, 0.7808], ["B", 0.3807, 0.3168, 0.7761], ["B", 0.3155, 0.1451, 0.8144], ["Be", 0.9918, 0.4634, 0.8575], ["Be", 0.8898, 0.6545, 0.7644], ["Be", 0.7759, 0.203, 0.8515], ["Be", 0.8275, 0.6638, 0.9074], ["Be", 0.9801, 0.8415, 0.8782], ["Be", 0.0, 0.763, 0.9398], ["Be", 0.1722, 0.0854, 0.6548], ["Be", 0.5514, 0.881, 0.9506], ["B", 0.193, 0.6402, 0.898], ["B", 0.811, 0.2902, 0.8958], ["Be", 0.0095, 0.8503, 0.652], ["N", 0.5545, 0.5083, 0.9635], ["O", 0.289, 0.1785, 0.7085], ["N", 0.5875, 0.289, 0.9595], ["O", 0.6591, 0.489, 0.8432], ["O", 0.9516, 0.5728, 0.8385], ["O", 0.0138, 0.5102, 0.6394], ["Be", 0.6994, 0.6373, 0.8531], ["O", 0.4859, 0.5021, 0.6428], ["O", 0.3545, 0.7271, 0.6392], ["O", 0.6973, 0.6739, 0.9229], ["B", 0.0671, 0.708, 0.8404], ["Be", 0.1798, 0.7636, 0.7854], ["Be", 0.6616, 0.7286, 0.7458], ["B", 0.8611, 0.1248, 0.6992], ["Be", 0.5131, 0.981, 0.7028], ["B", 0.5671, 0.2475, 0.6991], ["O", 0.1716, 0.316, 0.9651], ["O", 0.6469, 0.1679, 0.8313], ["O", 0.0266, 0.999, 0.6371], ["B", 0.3884, 0.4975, 0.8104], ["B", 0.6994, 0.9934, 0.7377], ["B", 0.3626, 0.6968, 0.7976], ["O", 0.0186, 0.9655, 0.75], ["B", 0.0965, 0.9003, 0.749], ["O", 0.3937, 0.3556, 0.7476], ["N", 0.842, 0.7133, 0.6433], ["O", 0.5212, 0.0056, 0.9647], ["Be", 0.8689, 0.8902, 0.7643], ["Be", 0.565, 0.3813, 0.8191], ["B", 0.5193, 0.0177, 0.7616], ["Be", 0.0087, 0.0496, 0.9028], ["O", 0.0063, 0.9975, 0.8697], ["N", 0.5125, 0.0788, 0.7852], ["N", 0.1611, 0.8255, 0.9581], ["O", 0.1435, 0.5704, 0.8731], ["O", 0.4391, 0.8539, 0.6833], ["N", 0.8463, 0.1676, 0.9644], ["Be", 0.2373, 0.9169, 0.8442], ["O", 0.6769, 0.7574, 0.8369], ["B", 0.3978, 0.5961, 0.7148], ["B", 0.9863, 0.2382, 0.6554], ["O", 0.1221, 0.9781, 0.6818], ["Be", 0.3989, 0.752, 0.7443], ["Be", 0.5138, 0.1255, 0.9454], ["N", 0.7055, 0.8564, 0.6397], ["B", 0.8361, 0.0275, 0.9527], ["O", 0.6487, 0.3473, 0.795], ["N", 0.5738, 0.1409, 0.6864], ["O", 0.4734, 0.6853, 0.8782], ["Be", 0.8072, 0.5183, 0.8579], ["B", 0.2962, 0.2943, 0.9107], ["B", 0.6854, 0.6242, 0.9513], ["O", 0.2086, 0.9439, 0.7287], ["O", 0.8616, 0.9289, 0.8006], ["O", 0.124, 0.2172, 0.8292], ["O", 0.3838, 0.0449, 0.9231], ["O", 0.1639, 0.1668, 0.9179], ["O", 0.1196, 0.3071, 0.6414], ["O", 0.4108, 0.527, 0.8391], ["O", 0.9826, 0.0305, 0.9653], ["O", 0.7818, 0.7101, 0.7603], ["O", 0.3151, 0.7854, 0.9028], ["B", 0.5728, 0.1402, 0.6537], ["Be", 0.4656, 0.7933, 0.8974], ["O", 0.3845, 0.9927, 0.8622], ["O", 0.5836, 0.9217, 0.9146], ["Be", 0.4894, 0.7042, 0.8437], ["O", 0.3172, 0.1639, 0.6402], ["O", 0.2656, 0.1196, 0.9664], ["O", 0.8922, 0.341, 0.922], ["O", 0.3721, 0.7261, 0.9619], ["B", 0.4333, 0.8594, 0.6541], ["N", 0.8504, 0.1411, 0.6398], ["Be", 0.495, 0.1209, 0.8439], ["Be", 0.245, 0.734, 0.944], ["O", 0.8719, 0.5079, 0.7681], ["O", 0.7833, 0.256, 0.784], ["O", 0.4522, 0.4247, 0.7977], ["O", 0.9162, 0.6109, 0.9243], ["O", 0.2009, 0.0277, 0.8274], ["O", 0.9572, 0.4395, 0.9653], ["Be", 0.9768, 0.5144, 0.9312], ["O", 0.4379, 0.2229, 0.8307], ["B", 0.5119, 0.5637, 0.6704], ["O", 0.2986, 0.382, 0.8897], ["O", 0.6363, 0.2744, 0.6402], ["O", 0.8054, 0.1247, 0.7263], ["O", 0.3248, 0.5518, 0.7927], ["O", 0.0973, 0.6555, 0.6891], ["O", 0.0647, 0.7787, 0.7664], ["B", 0.0376, 0.2634, 0.8354], ["B", 0.1876, 0.6372, 0.7033], ["Be", 0.3784, 0.5176, 0.8731], ["Be", 0.1458, 0.1681, 0.9529], ["Be", 0.0782, 0.6519, 0.6553], ["O", 0.6468, 0.6735, 0.6778], ["O", 0.962, 0.8564, 0.9165], ["O", 0.1265, 0.8045, 0.6393], ["O", 0.1745, 0.7719, 0.8196], ["B", 0.7684, 0.8466, 0.8183], ["N", 0.948, 0.3056, 0.8431], ["B", 0.201, 0.0283, 0.7066], ["O", 0.9782, 0.2395, 0.686], ["O", 0.7347, 0.8996, 0.7493], ["Be", 0.8058, 0.8487, 0.927]]}, "structure_after_r2scan": {"lattice_angstrom": [[9.228, 5.328, 0.0], [-9.228, 5.328, 0.0], [0.0, 0.0, 45.394]], "sites_fractional": [["Si", 0.0008, 0.5, 0.6041], ["Si", 0.1613, 0.8279, 0.6026], ["Si", 0.005, 0.9997, 0.6014], ["Si", 0.1582, 0.3298, 0.6047], ["Si", 0.3365, 0.677, 0.6036], ["Si", 0.3312, 0.1667, 0.6046], ["Si", 0.4979, 0.4996, 0.6062], ["Si", 0.6738, 0.8373, 0.602], ["Si", 0.5007, 0.9998, 0.6013], ["Si", 0.6629, 0.3236, 0.6047], ["Si", 0.8331, 0.6715, 0.6055], ["Si", 0.8364, 0.1618, 0.6021], ["C", 0.1671, 0.6662, 0.5891], ["C", 0.3305, 0.9984, 0.5902], ["C", 0.168, 0.1703, 0.5894], ["C", 0.3304, 0.501, 0.5932], ["C", 0.5044, 0.8348, 0.5888], ["C", 0.5001, 0.3338, 0.5917], ["C", 0.6635, 0.6639, 0.5906], ["C", 0.8381, 0.9994, 0.5877], ["C", 0.6692, 0.1649, 0.5889], ["C", 0.8301, 0.4985, 0.5926], ["C", 0.9991, 0.8311, 0.5883], ["C", 0.9977, 0.3332, 0.5895], ["Si", 0.1668, 0.6666, 0.548], ["Si", 0.332, 0.9995, 0.5484], ["Si", 0.1669, 0.1676, 0.5482], ["Si", 0.3325, 0.5, 0.5494], ["Si", 0.5008, 0.8333, 0.5477], ["Si", 0.5002, 0.3339, 0.5491], ["Si", 0.666, 0.6655, 0.5487], ["Si", 0.8344, 0.9999, 0.5472], ["Si", 0.6676, 0.1667, 0.5478], ["Si", 0.8322, 0.4997, 0.5494], ["Si", 0.9995, 0.8325, 0.5476], ["Si", 0.9995, 0.3332, 0.5482], ["C", 0.1667, 0.5, 0.5345], ["C", 0.3333, 0.8333, 0.5345], ["C", 0.1667, 1.0, 0.5345], ["C", 0.3333, 0.3333, 0.5345], ["C", 0.5, 0.6667, 0.5345], ["C", 0.5, 0.1667, 0.5345], ["C", 0.6667, 0.5, 0.5345], ["C", 0.8333, 0.8333, 0.5345], ["C", 0.6667, 1.0, 0.5345], ["C", 0.8333, 0.3333, 0.5345], ["C", 0.0, 0.6667, 0.5345], ["C", 0.0, 0.1667, 0.5345], ["Si", 0.1667, 0.5, 0.4928], ["Si", 0.3333, 0.8333, 0.4928], ["Si", 0.1667, 1.0, 0.4928], ["Si", 0.3333, 0.3333, 0.4928], ["Si", 0.5, 0.6667, 0.4928], ["Si", 0.5, 0.1667, 0.4928], ["Si", 0.6667, 0.5, 0.4928], ["Si", 0.8333, 0.8333, 0.4928], ["Si", 0.6667, 1.0, 0.4928], ["Si", 0.8333, 0.3333, 0.4928], ["Si", 0.0, 0.6667, 0.4928], ["Si", 0.0, 0.1667, 0.4928], ["C", 0.1667, 0.6667, 0.4789], ["C", 0.3333, 0.0, 0.4789], ["C", 0.1667, 0.1667, 0.4789], ["C", 0.3333, 0.5, 0.4789], ["C", 0.5, 0.8333, 0.4789], ["C", 0.5, 0.3333, 0.4789], ["C", 0.6667, 0.6667, 0.4789], ["C", 0.8333, 0.0, 0.4789], ["C", 0.6667, 0.1667, 0.4789], ["C", 0.8333, 0.5, 0.4789], ["C", 0.0, 0.8333, 0.4789], ["C", 0.0, 0.3333, 0.4789], ["Si", 0.1667, 0.6667, 0.4373], ["Si", 0.3333, 0.0, 0.4373], ["Si", 0.1667, 0.1667, 0.4373], ["Si", 0.3333, 0.5, 0.4373], ["Si", 0.5, 0.8333, 0.4373], ["Si", 0.5, 0.3333, 0.4373], ["Si", 0.6667, 0.6667, 0.4373], ["Si", 0.8333, 0.0, 0.4373], ["Si", 0.6667, 0.1667, 0.4373], ["Si", 0.8333, 0.5, 0.4373], ["Si", 0.0, 0.8333, 0.4373], ["Si", 0.0, 0.3333, 0.4373], ["C", 1.0, 0.5, 0.4236], ["C", 0.1667, 0.8333, 0.4236], ["C", 0.0, 0.0, 0.4236], ["C", 0.1667, 0.3333, 0.4236], ["C", 0.3333, 0.6667, 0.4236], ["C", 0.3333, 0.1667, 0.4236], ["C", 0.5, 0.5, 0.4236], ["C", 0.6667, 0.8333, 0.4236], ["C", 0.5, 1.0, 0.4236], ["C", 0.6667, 0.3333, 0.4236], ["C", 0.8333, 0.6667, 0.4236], ["C", 0.8333, 0.1667, 0.4236], ["Si", 1.0, 0.5, 0.3818], ["Si", 0.1667, 0.8333, 0.3818], ["Si", 0.0, 0.0, 0.3818], ["Si", 0.1667, 0.3333, 0.3818], ["Si", 0.3333, 0.6667, 0.3818], ["Si", 0.3333, 0.1667, 0.3818], ["Si", 0.5, 0.5, 0.3818], ["Si", 0.6667, 0.8333, 0.3818], ["Si", 0.5, 1.0, 0.3818], ["Si", 0.6667, 0.3333, 0.3818], ["Si", 0.8333, 0.6667, 0.3818], ["Si", 0.8333, 0.1667, 0.3818], ["C", 0.1667, 0.6667, 0.3679], ["C", 0.3333, 0.0, 0.3679], ["C", 0.1667, 0.1667, 0.3679], ["C", 0.3333, 0.5, 0.3679], ["C", 0.5, 0.8333, 0.3679], ["C", 0.5, 0.3333, 0.3679], ["C", 0.6667, 0.6667, 0.3679], ["C", 0.8333, 0.0, 0.3679], ["C", 0.6667, 0.1667, 0.3679], ["C", 0.8333, 0.5, 0.3679], ["C", 0.0, 0.8333, 0.3679], ["C", 0.0, 0.3333, 0.3679], ["H", 0.1667, 0.6667, 0.3444], ["H", 0.3333, 0.0, 0.3444], ["H", 0.1667, 0.1667, 0.3444], ["H", 0.3333, 0.5, 0.3444], ["H", 0.5, 0.8333, 0.3444], ["H", 0.5, 0.3333, 0.3444], ["H", 0.6667, 0.6667, 0.3444], ["H", 0.8333, 0.0, 0.3444], ["H", 0.6667, 0.1667, 0.3444], ["H", 0.8333, 0.5, 0.3444], ["H", 0.0, 0.8333, 0.3444], ["H", 0.0, 0.3333, 0.3444], ["Si", 0.9931, 0.4882, 0.001], ["Si", 0.1642, 0.8287, 0.9974], ["Si", 0.9968, 0.0038, 0.0017], ["Si", 0.1706, 0.3329, 0.9999], ["Si", 0.3422, 0.6746, 0.9983], ["Si", 0.3205, 0.1566, 0.001], ["Si", 0.5088, 0.5023, 0.9996], ["Si", 0.6746, 0.8422, 0.0005], ["Si", 0.5045, 0.0004, 0.0011], ["Si", 0.65, 0.3239, 0.9967], ["Si", 0.8321, 0.6701, 0.002], ["Si", 0.8354, 0.1659, 0.0021], ["C", 0.1644, 0.6616, 0.0114], ["C", 0.3327, 0.995, 0.013], ["C", 0.1637, 0.1657, 0.0157], ["C", 0.3387, 0.5046, 0.0116], ["C", 0.5037, 0.8352, 0.0145], ["C", 0.4912, 0.3278, 0.0136], ["C", 0.6677, 0.6707, 0.0148], ["C", 0.8347, 0.0022, 0.0164], ["C", 0.6677, 0.1696, 0.0135], ["C", 0.8268, 0.4963, 0.0116], ["C", 0.0023, 0.8358, 0.0131], ["C", 0.0027, 0.3318, 0.0152], ["Si", 0.1665, 0.6656, 0.0546], ["Si", 0.333, 0.9987, 0.0551], ["Si", 0.1659, 0.1667, 0.0562], ["Si", 0.3346, 0.5012, 0.0545], ["Si", 0.5008, 0.8333, 0.0556], ["Si", 0.4981, 0.3321, 0.0552], ["Si", 0.6662, 0.6676, 0.0558], ["Si", 0.8336, 0.0004, 0.0566], ["Si", 0.6667, 0.1678, 0.0553], ["Si", 0.831, 0.4983, 0.0548], ["Si", 0.0011, 0.8343, 0.0553], ["Si", 0.0009, 0.3328, 0.056], ["C", 0.1667, 0.5, 0.0692], ["C", 0.3333, 0.8333, 0.0692], ["C", 0.1667, 1.0, 0.0692], ["C", 0.3333, 0.3333, 0.0692], ["C", 0.5, 0.6667, 0.0692], ["C", 0.5, 0.1667, 0.0692], ["C", 0.6667, 0.5, 0.0692], ["C", 0.8333, 0.8333, 0.0692], ["C", 0.6667, 1.0, 0.0692], ["C", 0.8333, 0.3333, 0.0692], ["C", 0.0, 0.6667, 0.0692], ["C", 0.0, 0.1667, 0.0692], ["Si", 0.1667, 0.5, 0.1109], ["Si", 0.3333, 0.8333, 0.1109], ["Si", 0.1667, 1.0, 0.1109], ["Si", 0.3333, 0.3333, 0.1109], ["Si", 0.5, 0.6667, 0.1109], ["Si", 0.5, 0.1667, 0.1109], ["Si", 0.6667, 0.5, 0.1109], ["Si", 0.8333, 0.8333, 0.1109], ["Si", 0.6667, 1.0, 0.1109], ["Si", 0.8333, 0.3333, 0.1109], ["Si", 0.0, 0.6667, 0.1109], ["Si", 0.0, 0.1667, 0.1109], ["C", 0.1667, 0.6667, 0.1248], ["C", 0.3333, 0.0, 0.1248], ["C", 0.1667, 0.1667, 0.1248], ["C", 0.3333, 0.5, 0.1248], ["C", 0.5, 0.8333, 0.1248], ["C", 0.5, 0.3333, 0.1248], ["C", 0.6667, 0.6667, 0.1248], ["C", 0.8333, 0.0, 0.1248], ["C", 0.6667, 0.1667, 0.1248], ["C", 0.8333, 0.5, 0.1248], ["C", 0.0, 0.8333, 0.1248], ["C", 0.0, 0.3333, 0.1248], ["Si", 0.1667, 0.6667, 0.1664], ["Si", 0.3333, 0.0, 0.1664], ["Si", 0.1667, 0.1667, 0.1664], ["Si", 0.3333, 0.5, 0.1664], ["Si", 0.5, 0.8333, 0.1664], ["Si", 0.5, 0.3333, 0.1664], ["Si", 0.6667, 0.6667, 0.1664], ["Si", 0.8333, 0.0, 0.1664], ["Si", 0.6667, 0.1667, 0.1664], ["Si", 0.8333, 0.5, 0.1664], ["Si", 0.0, 0.8333, 0.1664], ["Si", 0.0, 0.3333, 0.1664], ["C", 1.0, 0.5, 0.1801], ["C", 0.1667, 0.8333, 0.1801], ["C", 0.0, 0.0, 0.1801], ["C", 0.1667, 0.3333, 0.1801], ["C", 0.3333, 0.6667, 0.1801], ["C", 0.3333, 0.1667, 0.1801], ["C", 0.5, 0.5, 0.1801], ["C", 0.6667, 0.8333, 0.1801], ["C", 0.5, 1.0, 0.1801], ["C", 0.6667, 0.3333, 0.1801], ["C", 0.8333, 0.6667, 0.1801], ["C", 0.8333, 0.1667, 0.1801], ["Si", 1.0, 0.5, 0.2219], ["Si", 0.1667, 0.8333, 0.2219], ["Si", 0.0, 0.0, 0.2219], ["Si", 0.1667, 0.3333, 0.2219], ["Si", 0.3333, 0.6667, 0.2219], ["Si", 0.3333, 0.1667, 0.2219], ["Si", 0.5, 0.5, 0.2219], ["Si", 0.6667, 0.8333, 0.2219], ["Si", 0.5, 1.0, 0.2219], ["Si", 0.6667, 0.3333, 0.2219], ["Si", 0.8333, 0.6667, 0.2219], ["Si", 0.8333, 0.1667, 0.2219], ["C", 0.1667, 0.6667, 0.2358], ["C", 0.3333, 0.0, 0.2358], ["C", 0.1667, 0.1667, 0.2358], ["C", 0.3333, 0.5, 0.2358], ["C", 0.5, 0.8333, 0.2358], ["C", 0.5, 0.3333, 0.2358], ["C", 0.6667, 0.6667, 0.2358], ["C", 0.8333, 0.0, 0.2358], ["C", 0.6667, 0.1667, 0.2358], ["C", 0.8333, 0.5, 0.2358], ["C", 0.0, 0.8333, 0.2358], ["C", 0.0, 0.3333, 0.2358], ["H", 0.1667, 0.6667, 0.2593], ["H", 0.3333, 0.0, 0.2593], ["H", 0.1667, 0.1667, 0.2593], ["H", 0.3333, 0.5, 0.2593], ["H", 0.5, 0.8333, 0.2593], ["H", 0.5, 0.3333, 0.2593], ["H", 0.6667, 0.6667, 0.2593], ["H", 0.8333, 0.0, 0.2593], ["H", 0.6667, 0.1667, 0.2593], ["H", 0.8333, 0.5, 0.2593], ["H", 0.0, 0.8333, 0.2593], ["H", 0.0, 0.3333, 0.2593], ["O", 0.3239, 0.1759, 0.7856], ["N", 0.7531, 0.1419, 0.8861], ["N", 0.5621, 0.9394, 0.7366], ["N", 0.5082, 0.0004, 0.6393], ["B", 0.424, 0.2871, 0.7225], ["B", 0.7779, 0.9955, 0.6536], ["N", 0.7011, 0.881, 0.9634], ["O", 0.3394, 0.7479, 0.7747], ["O", 0.7884, 0.9922, 0.6839], ["O", 0.5235, 0.6554, 0.7383], ["Be", 0.2602, 0.9894, 0.946], ["Be", 0.3795, 0.9527, 0.8954], ["O", 0.8474, 0.399, 0.877], ["B", 0.7355, 0.7457, 0.6534], ["O", 0.1154, 0.8052, 0.8632], ["O", 0.4219, 0.4982, 0.6938], ["B", 0.7374, 0.0273, 0.9052], ["O", 0.5713, 0.3405, 0.713], ["N", 0.3081, 0.6199, 0.7206], ["B", 0.9052, 0.2974, 0.9509], ["Be", 0.1186, 0.0707, 0.8428], ["O", 0.4746, 0.7736, 0.8191], ["O", 0.8267, 0.6939, 0.9657], ["O", 0.1496, 0.5925, 0.9251], ["O", 0.4271, 0.321, 0.925], ["N", 0.8543, 0.011, 0.9179], ["B", 0.5223, 0.3677, 0.948], ["O", 0.8462, 0.6747, 0.8733], ["B", 0.6687, 0.1921, 0.7986], ["B", 0.8092, 0.3808, 0.7811], ["B", 0.402, 0.3129, 0.7758], ["B", 0.3376, 0.1419, 0.8143], ["Be", 0.0128, 0.4591, 0.8572], ["Be", 0.9182, 0.6528, 0.7654], ["Be", 0.7982, 0.2005, 0.8507], ["Be", 0.8363, 0.6551, 0.9071], ["Be", 0.9988, 0.8385, 0.8788], ["Be", 0.9986, 0.7517, 0.9411], ["Be", 0.1772, 0.0799, 0.6551], ["Be", 0.5582, 0.8847, 0.9505], ["B", 0.2066, 0.6396, 0.8975], ["B", 0.8274, 0.2864, 0.8951], ["Be", 0.0075, 0.8425, 0.6503], ["N", 0.5615, 0.5094, 0.9629], ["O", 0.3192, 0.1788, 0.7075], ["N", 0.589, 0.2869, 0.9593], ["O", 0.6829, 0.4855, 0.8418], ["O", 0.9745, 0.5712, 0.8381], ["O", 0.0189, 0.5106, 0.6393], ["Be", 0.7188, 0.6312, 0.8525], ["O", 0.4908, 0.5, 0.6428], ["O", 0.3494, 0.7269, 0.639], ["O", 0.7077, 0.6738, 0.9218], ["B", 0.0901, 0.7059, 0.8405], ["Be", 0.2066, 0.7629, 0.7855], ["Be", 0.6836, 0.7203, 0.748], ["B", 0.873, 0.119, 0.6995], ["Be", 0.5346, 0.978, 0.7023], ["B", 0.5937, 0.249, 0.699], ["O", 0.1736, 0.3131, 0.9649], ["O", 0.669, 0.164, 0.8306], ["O", 0.0307, 0.9952, 0.6374], ["B", 0.4113, 0.4937, 0.8107], ["B", 0.7216, 0.9842, 0.7388], ["B", 0.387, 0.6936, 0.7976], ["O", 0.0408, 0.9616, 0.7503], ["B", 0.121, 0.899, 0.7487], ["O", 0.4146, 0.3514, 0.7473], ["N", 0.8407, 0.7116, 0.6426], ["O", 0.5204, 0.0026, 0.9647], ["Be", 0.8937, 0.8847, 0.7654], ["Be", 0.589, 0.3765, 0.818], ["B", 0.5432, 0.0097, 0.7607], ["Be", 0.0198, 0.0583, 0.9012], ["O", 0.0228, 0.9947, 0.8694], ["N", 0.5403, 0.073, 0.7843], ["N", 0.161, 0.8195, 0.9586], ["O", 0.1627, 0.5657, 0.8727], ["O", 0.4444, 0.8518, 0.6831], ["N", 0.8494, 0.1623, 0.9638], ["Be", 0.2591, 0.9155, 0.8446], ["O", 0.702, 0.7583, 0.8377], ["B", 0.4186, 0.5835, 0.7166], ["B", 0.99, 0.2352, 0.6551], ["O", 0.1336, 0.9813, 0.6829], ["Be", 0.4247, 0.7479, 0.7441], ["Be", 0.5134, 0.1224, 0.9453], ["N", 0.7057, 0.8557, 0.6396], ["B", 0.8401, 0.0194, 0.9528], ["O", 0.6715, 0.3418, 0.7939], ["N", 0.5955, 0.1394, 0.6863], ["O", 0.4921, 0.6866, 0.878], ["Be", 0.8291, 0.5148, 0.8573], ["B", 0.3025, 0.2953, 0.9102], ["B", 0.691, 0.6281, 0.9508], ["O", 0.2313, 0.9447, 0.7281], ["O", 0.8943, 0.926, 0.8021], ["O", 0.1494, 0.2165, 0.8292], ["O", 0.3837, 0.0386, 0.9229], ["O", 0.1685, 0.1691, 0.9175], ["O", 0.1219, 0.3068, 0.6409], ["O", 0.4393, 0.5264, 0.8393], ["O", 0.9838, 0.0251, 0.965], ["O", 0.8075, 0.705, 0.7616], ["O", 0.3291, 0.7825, 0.9012], ["B", 0.5814, 0.139, 0.6537], ["Be", 0.4791, 0.7926, 0.8969], ["O", 0.4058, 0.9922, 0.8625], ["O", 0.5925, 0.9246, 0.9143], ["Be", 0.5157, 0.7046, 0.8438], ["O", 0.3198, 0.1632, 0.64], ["O", 0.2659, 0.1149, 0.966], ["O", 0.9068, 0.3364, 0.9216], ["O", 0.3692, 0.7198, 0.9626], ["B", 0.4355, 0.859, 0.654], ["N", 0.8528, 0.1398, 0.6399], ["Be", 0.5193, 0.1189, 0.8444], ["Be", 0.2432, 0.7273, 0.946], ["O", 0.9016, 0.5066, 0.7692], ["O", 0.8102, 0.2533, 0.7843], ["O", 0.4735, 0.4204, 0.7974], ["O", 0.9139, 0.5977, 0.9257], ["O", 0.2225, 0.0258, 0.8277], ["O", 0.9635, 0.4358, 0.9651], ["Be", 0.9833, 0.5084, 0.931], ["O", 0.462, 0.2186, 0.8301], ["B", 0.5204, 0.5557, 0.6709], ["O", 0.3068, 0.3823, 0.8889], ["O", 0.6395, 0.2733, 0.6403], ["O", 0.829, 0.115, 0.7277], ["O", 0.3444, 0.5467, 0.7936], ["O", 0.1289, 0.6539, 0.6882], ["O", 0.0925, 0.7783, 0.7663], ["B", 0.0617, 0.2618, 0.8353], ["B", 0.2184, 0.6359, 0.7029], ["Be", 0.3941, 0.519, 0.8727], ["Be", 0.1485, 0.1656, 0.9528], ["Be", 0.1014, 0.6539, 0.6548], ["O", 0.6506, 0.6734, 0.6777], ["O", 0.9737, 0.8465, 0.9157], ["O", 0.1276, 0.8016, 0.639], ["O", 0.1995, 0.7709, 0.82], ["B", 0.7977, 0.8469, 0.8196], ["N", 0.9697, 0.3015, 0.8428], ["B", 0.222, 0.0303, 0.7063], ["O", 0.9872, 0.2332, 0.6858], ["O", 0.7552, 0.8917, 0.7518], ["Be", 0.8255, 0.8455, 0.9235]]}, "definitions": "The barrier for holes is the channel's valence edge less the insulator's, and that for electrons is the insulator's conduction edge less the channel's. By our own rule, the glass's valence edge passes over one filled level for every 20 anions, which in oxides usually puts it 0.2 to 0.7 eV under the highest, and with nitrogen can put it further. Its conduction edge passes over up to as many empty levels that are spread over fewer than ten atoms.", "run_times": ["r²SCAN and HSE06 on the channel's crystal (8 atoms): 8 s on 16 vCPUs (Intel Xeon).", "melt, quench and vibrations of the glass with PET-MAD, 6 runs (145 atoms): 2,279 to 2,402 s each on 4 vCPUs (AMD EPYC, Intel Xeon).", "r²SCAN relaxation of the glass in the DFT code, 6 runs (145 atoms): 237 to 448 s each on 16 vCPUs (Intel Xeon).", "levels of the glass in the DFT code, once with HSE06 and twice with dielectric-dependent PBE0, 6 runs (145 atoms): 210 to 900 s each on 16 vCPUs (Intel Xeon).", "melt and quench of the insulator on the channel with PET-MAD, 10 runs (316 atoms): 1,081 to 1,471 s each on 16 vCPUs (AMD EPYC, Intel Xeon).", "r²SCAN relaxation of the stack in the DFT code, 10 runs (412 atoms): 221 to 407 s each on 16 vCPUs (Intel Xeon)."]}